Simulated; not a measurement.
{"formula": "Mg15Ti", "space_group": "P-6m2", "property": "orbital make-up of the electronic states", "method": {"name": "r²SCAN, with Löwdin's projections of the states", "program": "our DFT code", "known_error": "In our tests on 61 crystals, our DFT code and VASP agreed within 0.05 eV on a centre and 1 point on a share nine times in ten, but another choice of orbitals often changes a share by 10 to 60% of itself, and typically moves a centre by 0.1 eV, or by 0.3 for an early metal's d and 0.7 for a metal's p."}, "notes": ["Our DFT code projects the states on free atoms' orbitals, made orthogonal by Löwdin's method, and our own script averages over energy, so counts and shares are approximate.", "A shell's centre is the mean energy of the middle 80% of its filled states, over all its element's atoms, and its marks are the means around their 10% and 90% points. Its count includes its share of the bonds, so a formally empty shell has one too.", "Energies are from the Fermi level, and states are counted down to −17 eV. A shell may have gaps between its marks, so its centre is a mean and needn't be a level. Weight in a distant band can pull a mark far out, and the centre too.", "Densities of states are of both spins, and are converged to about 5%, except beside narrow peaks and in dips. Those at the Fermi level are averaged over about 0.1 eV, so beside a steep edge they take in its tail.", "The remaining notes are on the crystal's structure and ground state.", "r²SCAN can give a metal moments that are too large, or that the real one lacks, and can choose the wrong order."], "caution": "Some of these results are doubtful; see the notes after them.", "structure": {"cell": {"a": 6.354, "c": 10.157}, "sites": [["Mg", "1a", 0, 0, 0], ["Mg", "2h", "1/3", "2/3", 0.2519], ["Mg", "3j", 0.5002, 0.4998, 0], ["Mg", "3k", 0.5015, 0.4985, 0.5], ["Mg", "6n", 0.8362, 0.1638, 0.2539], ["Ti", "1b", 0, 0, 0.5]], "relaxed_in": "r²SCAN", "starting_structure": "a calculated one from the Alexandria database"}, "values": {"filled_shells": {"Ti 3d": {"electrons_per_atom": 3.3, "centre_eV": -0.83, "lower_mark_eV": -2.3, "upper_mark_eV": -0.2}}, "states_at_the_fermi_level_per_eV_per_atom": 0.46, "mean_states_per_eV_per_atom_in_ranges_from_the_fermi_level": {"−1.5 to 0 eV": 0.48, "−0.3 to 0 eV": 0.44, "0 to 0.3 eV": 0.45, "0 to 1.5 eV": 0.48}, "shares_at_the_fermi_level_percent": {"Ti 3d": 28, "the rest": 72}, "states_at_the_fermi_level_per_eV_per_atom_of_its_element": {"Ti 3d": 2.1}}, "ground_state": {"method": "r²SCAN", "program": "our DFT code", "energy_above_hull_meV_per_atom": 38, "magnetic_order": "antiferromagnetic"}, "notes_on_the_results": {"notes": ["Within 1.5 eV of the Fermi level the density of states, per eV and atom and averaged over about 0.1 eV, is highest (0.54) at +1.45 eV. Within 1.5 eV of the Fermi level it is lowest (0.41) at the lower end of that range.", "The rest of the states lies in shells that aren't named, such as most elements' outer s, or in no orbital, as between the atoms. At the Fermi level it is so large that the named shells are a poor description. Most metals' empty p shells aren't projected on, so their neighbours' counts and shares take in part of that weight.", "The remaining notes are on the crystal's structure and ground state.", "A non-collinear magnetic order, of which none was calculated, is likely to be lower.", "In its magnetic order, a distortion strains the crystal by up to 0.3% and shifts atoms by up to 0.02 Å, which is averaged out in the structure that is given."]}, "run_times": {"this_property": ["Our DFT code, r²SCAN single point with density of states (32 atoms, 6×6×6 k-mesh, 11×11×11 k-mesh for the density of states, spin-polarised): 17 min on 16 vCPUs (AMD EPYC)."]}}